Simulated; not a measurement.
{"material": "amorphous InGaZnO₄", "defect": "interstitial Cu", "method": "These results are calculated by density functional theory, in the hybrid HSE06 unless a key names another functional. The film is modelled by 6 periodic cells, with no surface, which were chosen from 8 for a low energy and a wide gap. First the learned potential PET-MAD-S 1.6 quenched them from the melt at about 60 K/ps, with springs to keep hot anions from pairing. r²SCAN then aged each by keeping whichever of over 100 local disturbances lowered it, and r²SCAN+rVV10 relaxed it to zero stress. Plain r²SCAN then relaxed its atoms once more. Each site is a random hollow of a cell. The film only relaxes about the defect, and isn't melted or annealed with it, so an impurity that was there during growth may be bonded otherwise. The search can move the defect by a bond or more, and to another place at each charge. Our plane-wave PAW DFT code relaxed each charge at fixed volume and spin, first in r²SCAN (500 eV) from distorted starts and from the neighbouring charges' structures, and then in HSE06 (450 eV) from the best of those, at the k-point (¼, ¼, ¼), with Γ too for the band edges. Spin–orbit coupling and zero-point motion are left out. Charged cells have Kumagai and Oba's correction, and vertical levels that of Gake et al., both in our own code, with the film's dielectric constants from perturbation theory in r²SCAN, at Γ in one to three of its cells.", "known_error": "In our tests, mostly on vacancies, H and main-group guests in oxides and nitrides, a site's thermodynamic level in HSE06 moved by 0.05 eV in VASP at the same structures (root mean square), by 0.2 in a cell four times as large, and by 0.2 with 60% more starts, which moved a mean of six sites by 0.1. Most hardly moved, and a few by 1 eV or more. Those starts moved HSE06's vertical levels by 0.4 eV, and formation energies in both HSE06 and r²SCAN by 0.2, apart from two sites in Si₃N₄. Where we compared them, HSE06's gaps of such cells lay from about 1.5 eV under measured ones (SiO₂ and AlN) to about 1 over (Nb₂O₅), so whether a level near an edge is in a real film's gap isn't settled.", "check_against_measurements": "In HSE06, eleven vertical levels in amorphous oxides were 0.9 eV from measured absorption, photoemission and detrapping energies (root mean square), which misses our bar of 0.6, though an absorption also has the attraction that these leave out. The error in a change was 1.2 eV, against 2.1 for predicting none. HSE06's thermodynamic levels in two silicate glasses failed against redox potentials in melts: under 80% of pairs were in order, and changes were worse than predicting none. A melt compensates each charge and these cells don't, and the errors follow the defect's charge, by about 1 eV for each unit.", "definitions": "A level is the Fermi level at which two relaxed charges are equal in energy, whatever barrier lies between them. A vertical level keeps the atoms of its first charge, and has no attraction between electron and hole. Each method's edges are its own highest filled and lowest empty levels of the same cell with nothing added. They can be tail states, and they and the film's own traps can lie on the miscoordinated atoms that a fast quench leaves. U is the level at which a charge gains an electron less that at which it loses one. It is given only at sites where every carrier is on or beside the defect, and the spin on the Cu changes in both steps with no bond between anions made or broken, so its mean needn't be the difference of the mean levels. A carrier counts as spread if under about half of it lies in a sphere of 15 atoms' volume. So small a cell can't hold a shallow, hydrogen-like state. A state with no unpaired electron is spin-restricted. Each method has its own state of each charge, which is the lowest that it found, except that one with a spread carrier has to be 0.7 eV lower to count, and one with a carrier trapped elsewhere 0.5 eV. Charges that weren't tried can be lower, as the film itself can trap further carriers. A bond is any contact within 0.45 Å of the covalent radii's sum that no third atom bridges at over 80°. Formation energies have the Fermi level at the method's own valence edge, and exchange atoms with fcc Cu. They leave out what the glass itself gained, where undoing the defect shows a gain. If the Cu held all the change, its formal valence would be the charge. An atom's spin or share is that in its Voronoi cell.", "charges_tried": ["+3", "+2", "+1", "0", "−1"], "site": "1 of 6", "place_angstrom": [2.6, 8.16, 1.49], "the_host_cells_atoms_by_number_of_bonds_in_r2scan": {"Ga": {"4": 6, "5": 8, "6": 1}, "In": {"5": 6, "6": 9}, "O": {"2": 1, "3": 20, "4": 38, "5": 1}, "Zn": {"4": 11, "5": 3, "6": 1}}, "structure_before_relaxing_made_from_the_r2scan_host": {"lattice_angstrom": [[10.942, -0.154, -0.306], [-0.154, 10.827, 0.158], [-0.302, 0.157, 10.75]], "positions_angstrom": {"Ga1": [3.92, 10.62, 8.98], "Ga2": [4.67, 2.75, 1.48], "Ga3": [8.18, 0.43, 5.32], "Ga4": [5.01, 9.77, 6.33], "Ga5": [0.41, 10.18, 9.8], "Ga6": [4.98, 7.7, 8.51], "Ga7": [7.88, 6.59, 10.1], "Ga8": [2.89, 10.76, 1.01], "Ga9": [5.82, 5.01, 3.67], "Ga10": [0.45, 5.38, 10.34], "Ga11": [8.26, 3.6, 6.56], "Ga12": [8.92, 6.56, 2.73], "Ga13": [6.26, 7.88, 3.9], "Ga14": [7.44, 6.81, 6.64], "Ga15": [8.37, 9.06, 1.46], "In16": [-0.2, 1.94, 5.29], "In17": [5.55, 2.37, 5.08], "In18": [5.66, 10.84, 2.97], "In19": [5.35, 5.43, 0.11], "In20": [1.69, 7.91, 7.05], "In21": [1.86, 0.28, 6.72], "In22": [2.35, 1.67, 3.27], "In23": [3.07, 6.03, 2.58], "In24": [0.12, 4.09, 2.6], "In25": [2.75, 7.51, -0.29], "In26": [2.45, 4.02, 5.53], "In27": [0.57, 8.9, 2.4], "In28": [7.82, 9.44, 8.82], "In29": [8.68, 3.73, 10.2], "In30": [10.15, 1.23, 0.97], "O31": [9.84, 9.07, 9.24], "O32": [10.08, 5.34, 3.38], "O33": [4.79, 6.64, 4.02], "O34": [7.09, 9.92, 10.76], "O35": [3.82, 6.34, 9.24], "O36": [3.52, 3.52, 7.54], "O37": [9.29, 3.31, 8.1], "O38": [1.39, 9.42, 11.23], "O39": [9.79, 8.13, 3.26], "O40": [4.58, 4.26, 5.17], "O41": [9.6, 5.67, 9.81], "O42": [1.33, 4.12, 9.21], "O43": [6.87, 3.57, 4.03], "O44": [8.33, 0.29, 7.45], "O45": [0.33, 1.56, 7.42], "O46": [2.93, 1.9, 1.26], "O47": [1.66, 6.07, 0.93], "O48": [4.3, 7.04, 1.15], "O49": [4.81, 9.42, 4.46], "O50": [6.53, 3.07, 7.01], "O51": [3.78, 11.0, 7.17], "O52": [2.11, 4.25, 3.4], "O53": [8.77, 2.26, 5.42], "O54": [2.21, -0.34, 2.62], "O55": [9.93, 10.03, 1.48], "O56": [2.04, 1.89, 5.3], "O57": [8.43, 5.36, 6.09], "O58": [6.29, 0.52, 5.81], "O59": [7.02, 4.96, 10.36], "O60": [2.82, 0.84, 9.75], "O61": [5.72, 6.28, 7.21], "O62": [6.14, 7.41, 10.08], "O63": [4.22, 3.69, 10.53], "O64": [6.76, 8.94, 2.45], "O65": [2.45, 5.96, 6.43], "O66": [1.06, 6.87, 9.0], "O67": [7.18, 8.17, 5.47], "O68": [4.83, 4.52, 2.15], "O69": [5.95, 9.24, 7.88], "O70": [6.26, 1.79, 1.43], "O71": [7.18, 6.3, 3.23], "O72": [4.48, 1.68, 3.42], "O73": [1.47, 9.47, 5.53], "O74": [0.13, 1.08, 10.25], "O75": [8.47, 7.42, 11.72], "O76": [7.66, 0.65, 3.5], "O77": [-0.36, 7.47, 6.56], "O78": [9.75, 10.63, 5.23], "O79": [3.97, 8.96, 9.68], "O80": [1.44, 9.65, 8.36], "O81": [11.18, 1.84, 2.84], "O82": [5.44, 1.08, 9.13], "O83": [4.58, 10.18, 1.33], "O84": [0.31, 4.06, 5.92], "O85": [2.0, 7.68, 3.3], "O86": [8.15, 7.33, 8.29], "O87": [9.11, 3.06, 1.6], "O88": [3.84, 8.24, 6.88], "O89": [8.72, 1.49, -0.64], "O90": [0.32, 3.55, 0.58], "Zn91": [0.23, 3.51, 7.78], "Zn92": [1.79, 2.4, -0.31], "Zn93": [9.68, 1.3, 8.42], "Zn94": [5.19, 4.44, 7.19], "Zn95": [7.72, 2.47, 2.73], "Zn96": [6.65, 0.99, 10.67], "Zn97": [2.66, 5.19, 8.29], "Zn98": [6.65, 1.21, 7.69], "Zn99": [10.31, 8.85, 5.02], "Zn100": [5.57, 8.6, 0.63], "Zn101": [10.29, 5.62, 5.32], "Zn102": [4.0, 2.49, 9.1], "Zn103": [2.89, 9.17, 4.14], "Zn104": [4.2, 6.64, 5.83], "Zn105": [10.15, 7.34, 8.29], "Cu106": [2.6, 8.16, 1.49]}}, "gap_in_hse06_ev": 2.77, "gap_in_r2scan_ev": 1.57, "levels": [{"charges": "+3/+2", "above_valence_edge_in_hse06_ev": 0.65, "below_conduction_edge_in_hse06_ev": 2.12, "above_valence_edge_in_r2scan_ev": 0.21}, {"charges": "+2/+1", "above_valence_edge_in_hse06_ev": 2.19, "below_conduction_edge_in_hse06_ev": 0.58, "above_valence_edge_in_r2scan_ev": 1.32}, {"charges": "+1/0", "above_valence_edge_in_hse06_ev": null, "below_conduction_edge_in_hse06_ev": null, "notes_on_hse06": ["Here there is no value, as a carrier is spread over the cell at charge 0."]}, {"charges": "0/−1", "above_valence_edge_in_hse06_ev": null, "below_conduction_edge_in_hse06_ev": null, "notes_on_hse06": ["Here there is no value, as a carrier is spread over the cell at charge 0 and −1."]}], "vertical_levels": [{"from_charge": "+3", "to_charge": "+2", "above_valence_edge_in_hse06_ev": 1.91, "below_conduction_edge_in_hse06_ev": 0.86}, {"from_charge": "+1", "to_charge": "+2", "above_valence_edge_in_hse06_ev": 0.66, "below_conduction_edge_in_hse06_ev": 2.11}], "u_by_charge_in_hse06_ev": {"+2": 1.55}, "states_in_hse06": [{"charge": "+3", "unpaired_electrons": 0, "carriers": "on or beside the defect", "lowest_of_the_charges_tried_at_fermi_levels": "below 0.65 eV", "formation_energy_in_r2scan_ev": -1.58, "correction_included_in_hse06_ev": 1.53, "bonds_of_the_added_Cu": "O at 1.80, O at 1.81, O at 1.86, O at 1.87, O at 2.38 Å", "other_minima": [{"uncorrected_energy_over_this_in_hse06_ev": 0.21, "unpaired_electrons": 0}, {"uncorrected_energy_over_this_in_hse06_ev": 0.34, "unpaired_electrons": 2, "carriers": "some trapped elsewhere in the film"}], "unpaired_electrons_tried_in_either_method": [0, 2], "starts": {"HSE06": 3, "r²SCAN": 19}, "largest_force_ev_per_angstrom": 0.022, "relaxed_positions_of_atoms_that_moved_over_0.15_angstrom": {"Ga1": [4.06, 10.61, 8.87], "Ga8": [2.84, 10.97, 0.63], "In19": [5.43, 5.25, 0.02], "In20": [1.48, 7.92, 7.06], "In27": [0.15, 9.63, 3.68], "O38": [1.51, 9.59, 11.13], "O39": [9.52, 8.13, 3.48], "O47": [1.87, 6.05, 0.86], "O48": [4.01, 7.6, 1.49], "O54": [2.21, -0.49, 2.82], "O55": [9.86, 10.11, 1.76], "O60": [2.92, 0.92, 9.49], "O62": [6.06, 7.29, 10.26], "O67": [7.31, 8.12, 5.52], "O68": [4.81, 4.65, 2.05], "O73": [1.32, 9.54, 5.52], "O77": [-0.56, 7.44, 6.67], "O78": [9.72, 10.51, 5.06], "O83": [4.27, 10.15, 1.49], "O85": [2.19, 7.79, 3.34], "O86": [8.02, 7.34, 8.39], "O88": [3.67, 8.35, 6.64], "Zn99": [9.27, 8.58, 5.39], "Zn103": [2.99, 8.91, 4.77], "Zn105": [10.07, 7.28, 8.41], "Cu106": [3.11, 8.94, 2.31]}}, {"charge": "+2", "unpaired_electrons": 1, "carriers": "on or beside the defect", "lowest_of_the_charges_tried_at_fermi_levels": "above 0.65 eV and below 2.19 eV", "formation_energy_in_r2scan_ev": -1.37, "correction_included_in_hse06_ev": 0.87, "bonds_of_the_added_Cu": "O at 1.91, O at 1.93, O at 1.95, O at 2.05, Zn at 2.50 Å", "atoms_with_most_spin": [{"atom": "Cu106", "spin": 0.68}], "unpaired_electrons_tried_in_either_method": [1], "starts": {"HSE06": 1, "r²SCAN": 14}, "largest_force_ev_per_angstrom": 0.022, "relaxed_positions_of_atoms_that_moved_over_0.15_angstrom": {"Ga8": [2.82, 10.92, 0.83], "In20": [1.52, 7.91, 7.01], "In27": [0.46, 9.25, 3.34], "O38": [1.54, 9.51, 11.09], "O39": [9.64, 8.08, 3.43], "O47": [1.81, 6.04, 0.85], "O48": [4.17, 7.34, 1.32], "O49": [4.97, 9.42, 4.47], "O55": [9.96, 10.04, 1.73], "O67": [7.42, 8.11, 5.46], "O69": [5.97, 9.12, 7.79], "O73": [1.37, 9.52, 5.37], "O77": [-0.51, 7.44, 6.62], "O83": [4.44, 10.14, 1.38], "O85": [2.16, 7.77, 3.32], "O88": [3.68, 8.33, 6.6], "Zn99": [9.4, 8.66, 5.29], "Zn103": [3.08, 8.83, 4.71], "Cu106": [3.3, 8.83, 2.22]}}, {"charge": "+1", "unpaired_electrons": 0, "carriers": "on or beside the defect", "lowest_of_the_charges_tried_at_fermi_levels": "above 2.19 eV", "formation_energy_in_r2scan_ev": -0.05, "correction_included_in_hse06_ev": 0.33, "bonds_of_the_added_Cu": "O at 1.97, O at 2.01, O at 2.04, Zn at 2.40, Zn at 2.61 Å", "other_minima": [{"uncorrected_energy_over_this_in_hse06_ev": 0.86, "unpaired_electrons": 2, "carriers": "some away from the defect"}], "unpaired_electrons_tried_in_either_method": [0, 2], "starts": {"HSE06": 2, "r²SCAN": 14}, "largest_force_ev_per_angstrom": 0.03, "relaxed_positions_of_atoms_that_moved_over_0.15_angstrom": {"Ga13": [6.44, 7.85, 3.87], "In23": [3.01, 5.83, 2.48], "O33": [4.94, 6.69, 4.03], "O67": [7.56, 8.11, 5.34], "O85": [2.22, 7.72, 3.2], "Zn99": [9.71, 8.7, 5.07], "Zn100": [5.73, 8.67, 0.46], "Zn103": [2.89, 9.31, 4.3], "Cu106": [3.86, 8.49, 2.27]}}, {"charge": "0", "unpaired_electrons": 1, "carriers": "some spread over the cell", "bonds_of_the_added_Cu": "O at 1.98, O at 2.01, O at 2.06, Zn at 2.40, Zn at 2.61 Å", "atoms_with_most_spin": [{"atom": "In27", "spin": 0.04, "from_the_added_atom_angstrom": 3.3, "bonds": "O at 2.13, O at 2.14, O at 2.16, O at 2.17, O at 2.29 Å"}], "unpaired_electrons_tried_in_either_method": [1], "starts": {"HSE06": 2, "r²SCAN": 12}, "largest_force_ev_per_angstrom": 0.01, "relaxed_positions_of_atoms_that_moved_over_0.15_angstrom": {"Ga13": [6.46, 7.84, 3.87], "In23": [3.0, 5.83, 2.48], "O33": [4.95, 6.7, 4.03], "O67": [7.56, 8.11, 5.35], "O85": [2.21, 7.71, 3.21], "Zn99": [9.7, 8.7, 5.07], "Zn100": [5.74, 8.66, 0.47], "Zn103": [2.88, 9.32, 4.3], "Cu106": [3.89, 8.46, 2.3]}}, {"charge": "−1", "unpaired_electrons": 0, "carriers": "some spread over the cell", "bonds_of_the_added_Cu": "O at 2.00, O at 2.00, O at 2.06, Zn at 2.40, Zn at 2.61 Å", "unpaired_electrons_tried_in_either_method": [0], "starts": {"HSE06": 2, "r²SCAN": 11}, "largest_force_ev_per_angstrom": 0.017, "relaxed_positions_of_atoms_that_moved_over_0.15_angstrom": {"Ga13": [6.46, 7.84, 3.87], "In23": [3.0, 5.83, 2.49], "O33": [4.95, 6.7, 4.03], "O67": [7.56, 8.11, 5.35], "O69": [6.03, 9.16, 7.76], "O85": [2.2, 7.71, 3.22], "Zn99": [9.68, 8.69, 5.06], "Zn100": [5.74, 8.66, 0.47], "Zn103": [2.87, 9.33, 4.29], "Cu106": [3.9, 8.45, 2.31]}}]}